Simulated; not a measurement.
{"formula": "NiGaAl", "space_group": "Pnma", "property": "optical response and colour of a metal", "method": {"name": "r²SCAN", "program": "dft", "known_error": "In our tests on 21 metals, its reflectance near 633 nm missed the measured one by 4 percentage points in the median, but by 19 to 28 in copper, TiN and AuAl₂, and in an earlier test by 38 in VN."}, "notes": ["The spectrum is that of independent particles, without local fields or spin–orbit coupling. The free electrons' damping isn't calculated, but taken as 0.1 eV. The transitions between bands are smeared by 0.1 eV, and their lifetimes, which would smooth peaks and dips, are left out.", "A reflectance is a flat surface's at normal incidence, and the colour is that of its mirror reflection in daylight. They and ε are means over polarisations. The film is free-standing and has that mean ε, and the sunlight is AM1.5G. The sphere is far smaller than the wavelength, and a value for a range is a mean over photon energy. The dip is the lowest clear local minimum from 390 to 750 nm, and its place is only rough.", "The lowest plasmon is taken as the first energy at which ε₁ rises through zero with an ε₂ under 2, or under 5 if that zero is sharp. The strongest peak of energy loss can lie far higher. Over 8 eV ε₁ often grazes zero, so the plasmon can be many eV wide, and another zero could have counted. Its energy hasn't been tested against measurement."], "structure": {"cell": {"a": 7.765, "b": 3.989, "c": 5.67}, "sites": [["Ni", "4c", 0.1142, 0.25, 0.0033], ["Ga", "4c", 0.37, 0.25, 0.2402], ["Al", "4c", 0.3663, 0.25, 0.7565]], "relaxed_in": "r²SCAN", "starting_structure": "a calculated one from the Alexandria database"}, "values": {"unscreened_plasma_energy_of_free_electrons_eV": 5.7, "least_unscreened_plasma_energy_over_polarisations_eV": 5.08, "polarisation_of_plasmon_and_onset": "along c", "lowest_plasmon_eV": 16.25, "interband_onset_eV": null, "reflectance_percent": {"450 nm": 41, "550 nm": 47, "633 nm": 53, "650 nm": 56}, "permittivity_at_633_nm": {"ε1": -2.7, "ε2": 13}, "dip_in_reflectance": {"wavelength_nm": 450, "reflectance_percent": 41}, "interband_ε2": {"0.5 eV": 45, "0.75 eV": 32, "1 eV": 21, "1.25 eV": 17, "1.5 eV": 17, "2 eV": 12, "3 eV": 13, "5 eV": 9.1}, "plasmonic_quality_−ε1/ε2_at_633_nm": 0.21, "colour_CIELAB": {"L*": 74, "a*": 2, "b*": 6, "C*": 6}, "sunlight_absorbed_by_an_opaque_piece_percent": 40, "daylight_through_a_10_nm_film_percent": 34, "width_of_hyperbolic_range_eV": 0.0, "absorption_of_a_small_sphere_in_water_um2_per_um3": {"400 to 700 nm": 18, "700 to 1350 nm": 6.2}, "mean_interband_ε2_from_800_to_2500_nm": 25}, "ground_state": {"method": "r²SCAN", "program": "dft", "energy_above_hull_meV_per_atom": 62, "magnetic_order": "none"}, "notes_on_the_results": {"notes": ["The free electrons' plasma energy is 5.70 eV (5.1 along a, 5.8 along b and 6.1 along c). The plasmon is given for light polarised along c, where the crystal conducts best. That polarisation's ε₁ first rises through zero at 2.67 eV, but with an ε₂ of 9.3 that is too damped to count as a plasmon. The lowest zero that is sharp, or has little loss, is the plasmon at 16.25 eV.", "Up to 8 eV, the mean ε₂ of the transitions between bands has a local peak of 18 at 3.6 eV. For light polarised along c, the ε₂ of the transitions between bands is already over 1 at 0.3 eV, the lowest energy that is looked at, so no onset is given. A clear window, in which it stays under 1 just above the plasmon, is looked for only where the plasmon lies under 5 eV.", "At 633 nm, by axis, ε is 0.22 + 18i along a, −2.1 + 11i along b and −6.2 + 9.5i along c. Depending on the polarisation, it reflects 52% along a, 48% along b and 59% along c, a contrast of 11 points.", "The absorption of a small sphere of it in water has no strong, clear peak between 0.5 and 5 eV, but rises to 59 μm² per μm³ by 5 eV. The sphere's plasmon needs ε₁ near −3.5 and a small ε₂.", "From 1.39 eV to 2.67 eV, ε₁ is negative for one polarisation and positive for another, and that is the widest of several such stretches. But to count as hyperbolic it has to be larger in size than ε₂ in both, and no such range is 0.05 eV wide. Within that stretch it comes nearest at 2.25 eV, where ε is 3.2 + 15i along a, −1.1 + 11i along b and −2.3 + 11i along c."]}, "run_times": {"this_property": ["r²SCAN single point with independent-particle optics (12 atoms, 320 k-points, 160-point k-mesh for the optics, 146 bands, k·p interpolation between the k-points): 1.7 min on 4 vCPUs (AMD EPYC)."]}}